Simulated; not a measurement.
{"what": "The least recoil energy that knocks Hf off a surface, as in sputtering and in the ion step of plasma atomic layer etching", "surface": "amorphous HfO₂ with 6.7 OH per nm², then modified (OH replaced by Cl: 4 in the cell, or 3.3 per nm²)", "kick": "It's given to the Hf atom, along the outward normal.", "series": "Other records change the material, its ending, the modifier, its coverage, the kicked atoms or the angle.", "method": "Born–Oppenheimer molecular dynamics in plane-wave PAW DFT, with r²SCAN in VASP, a cutoff of 400 eV and no dipole correction. It has Γ alone, Gaussian smearing of 0.08 eV, whose free energy it follows, and the PAW files Cl, H, Hf_pv and O.", "search": "The kicked atoms are given one common velocity, and the rest start still, at 0 K. Velocity Verlet moves them on VASP's forces, with no thermostat and a time step that keeps each move under about 0.1 Å. As bonds stretch, the electrons are solved again from spin-polarised starts, and a lower state is taken. A trial near the threshold then goes back to about where that state became the lower. The energy that it still gains is added to the outward motion of the kicked atoms and their ligands. A trial ends once the leading atom has turned back, or has come clear, with whatever it carries, by 2.5 Å more than the covalent radii's sum and at least 4 Å, or by 0.8 Å less once it's over the whole slab and pulled by under 0.2 eV/Å. One that does neither in 1.6 ps or 700 steps, or that nears the slab's next image, counts as not leaving. One that is clear counts as leaving if it has energy to spare. That is its kinetic energy along the normal, less the binding that remains and the numerical drift of the total energy, of which a hot molecule, or one with atoms that weren't kicked, is charged only its rise's share. The binding comes from the slab and the fragment calculated apart, each neutral and as it stands. Kicks are tried until one that takes it off and one that doesn't lie within 6%. That assumes that a stronger kick never does less, which can fail where the atom runs into others or can take them with it. Where that seemed likely, a weaker kick was tried too.", "limits": "This is one site and one direction, and counts only the first flight. What leaves is taken to be neutral, and the electrons stay in their lowest state that was found. Their total spin is free to change, which a real flight may be too quick for, and would then cost more. There are no vibrations, which would spread the threshold, and no spin–orbit coupling, which would lower it for a heavy open-shell atom. It isn't the ion energy at which sputtering begins, since an ion passes on only part of its energy, and that has to be turned outwards.", "check_against_measurements": "Three thresholds in r²SCAN were checked against electron-beam damage. A threshold's largest part is the energy to free an atom, which was checked by 24 elements' cohesive energies, without zero-point or spin–orbit terms. In r²SCAN those are a mean of 0.36 eV (6%) off, and the differences between elements 0.51 eV (25%), of which 94% have the right sign. The three thresholds meet the marks that were set beforehand, and those differences miss theirs, of 20%. Neither check has a surface of this sort, so it's unchecked.", "slab": "Hf₂₈Cl₄H₁₀O₅₉, over 119 Å². The slab was cut from a glass that the learned potential PET-MAD-S 1.6 quenched from the melt, and that r²SCAN+rVV10 relaxed to zero stress. Its lower part is held, and carries three split water molecules. That potential placed the water, and annealed the slab, and r²SCAN+rVV10 then chose among several forms. Of the surface before its modification: This is one patch of 1.2 nm² of one glass, whose sites differ from each other and from other patches'. The modified layer is the lowest, in r²SCAN+rVV10 in our DFT code, of those that learned potentials proposed after 5,246 trial structures. A plasma leaves a layer that is less ordered, and often thicker. Its lattice is r²SCAN+rVV10's, from our DFT code. Its free atoms were relaxed in r²SCAN in VASP, to a largest force of 0.04 eV/Å.", "the_kicked_atoms": {"about": "In r²SCAN, before the kick. Bonds are judged by distance, up to 1.25 times the covalent radii's sum, but none is counted between a compound's cations, and only one for an H on a non-metal. Bader's charges scatter by about 0.1 e between like atoms.", "kicked_mass_Da": 178.5, "depth_of_the_Hf_under_the_highest_atom_Å": 3.39, "bonds_to_the_rest_Å": {"Hf–O": [1.94, 1.99, 2.08, 2.13, 2.37], "Hf–Cl": [2.64, 2.92]}, "in_the_way": "Going straight, a kicked Hf would pass 1.88 Å from O 90. They're 2.14 Å apart at rest, and their covalent radii sum to 2.41. That atom is carried off too.", "Bader_charges_e": {"the_kicked_Hf": 2.58, "mean_of_the_atoms_that_hold_it": {"Cl": -0.7, "O": -1.32}}, "the_slab's_gap_on_these_k_points_eV": 4.26}, "frozen_removal_energy": {"about": "The energy to take the kicked atoms far away with every atom frozen, theirs and the slab's, as single points on the r²SCAN structure. The slab and the free atoms are each neutral, and each the lowest that a few starting spins led to. The other methods start from r²SCAN's electronic states, and only rVV10 has long-range dispersion. Nothing relaxes, so it's more than a desorption energy.", "eV": {"r²SCAN": 24.22, "r²SCAN+rVV10": 24.53, "PBEsol": 23.99, "RPBE": 21.65, "HSE06": 24.44}, "the_methods": "agree that it costs energy", "spread_eV": 2.88, "spread_%_of_r²SCAN's": 11.9, "moments_in_r²SCAN_μB": {"free Hf": 2, "the slab that is left": 4.0}}, "trials_in_r²SCAN": [{"kick_eV": 12.55, "outcome": "the Hf turned back", "after_fs": 493, "steps_calculated": 374, "highest_rise_Å": 3.04, "drift_of_the_total_energy_%_of_the_kick": 7.5}, {"kick_eV": 14.76, "outcome": "HfCl₂(OH)₂ hadn't come clear when the time ran out, though any bonds to the slab were stretched far or broken", "after_fs": 703, "steps_calculated": 701, "highest_rise_Å": 6.39, "drift_of_the_total_energy_%_of_the_kick": 14.9}, {"kick_eV": 15.57, "outcome": "HfCl₂(OH)₂ leaves", "after_fs": 600, "steps_calculated": 585, "highest_rise_Å": 7.38, "binding_that_remains_eV": 0.03, "spare_eV": 1.06, "drift_of_the_total_energy_%_of_the_kick": 9.1}, {"kick_eV": 21.11, "outcome": "HfCl₂(OH)₂ leaves", "after_fs": 293, "steps_calculated": 305, "highest_rise_Å": 6.48, "kinetic_energy_along_the_normal_eV": 3.98, "binding_that_remains_eV": -0.02, "spare_eV": 3.72, "drift_of_the_total_energy_%_of_the_kick": 5.7}, {"kick_eV": 25.46, "outcome": "HfCl₂(OH)₂ leaves", "after_fs": 247, "steps_calculated": 277, "highest_rise_Å": 6.44, "kinetic_energy_along_the_normal_eV": 6.12, "binding_that_remains_eV": 0.08, "spare_eV": 5.74, "drift_of_the_total_energy_%_of_the_kick": 4.6}, {"kick_eV": 34.21, "outcome": "HfClO(OH) leaves", "after_fs": 181, "steps_calculated": 209, "highest_rise_Å": 6.57, "kinetic_energy_along_the_normal_eV": 10.55, "binding_that_remains_eV": 0.2, "spare_eV": 10.11, "gained_by_changes_of_spin_state_eV": 0.02, "drift_of_the_total_energy_%_of_the_kick": 2.1}], "the_slowest_flight_that_left": {"about": "In r²SCAN, after the kick of 15.57 eV. The rise, the kinetic energy and the pull are along the normal, for the centre of mass of the kicked atoms with any ligands that hung on them, less any that have broken away. Their moment is that within the PAW spheres, which hold only part of it.", "columns": ["fs", "rise_Å", "kinetic_energy_eV", "the_cell's_potential_energy_eV", "pull_back_eV_per_Å", "moment_μB"], "rows": [[13.3, 0.53, 13.13, 2.18, 7.71, 0.0], [28.3, 1.04, 8.9, 5.3, 7.89, 0.0], [44.8, 1.5, 5.79, 7.57, 5.47, 0.0], [67.3, 2.0, 3.7, 9.17, 2.59, 0.0], [95.8, 2.52, 2.48, 9.37, 2.6, 0.0], [128.5, 3.01, 1.89, 8.95, 0.74, 0.0], [166.49, 3.51, 1.3, 9.45, 1.84, 0.0], [210.94, 4.0, 1.24, 11.23, 0.41, 0.0], [257.84, 4.51, 1.34, 10.53, -0.3, 0.0], [309.67, 5.01, 0.56, 11.11, 1.4, 0.0], [404.06, 5.5, 0.28, 10.84, -2.92, 0.0], [458.55, 6.0, 1.42, 11.36, -2.96, 0.0], [494.31, 6.5, 1.63, 10.38, 4.47, 0.0], [556.88, 7.01, 0.61, 11.43, 0.67, 0.0]], "hardest_pull_eV_per_Å": 8.42, "at_a_rise_of_Å": 0.8, "as_HfCl₂(OH)₂_comes_clear": {"angle_from_the_normal_deg": 9, "kinetic_energy_of_its_sideways_motion_eV": 0.03, "kinetic_energy_of_its_rotation_and_vibration_eV": 2.49, "kinetic_energy_of_the_slab_eV": 2.54, "largest_move_of_an_atom_of_the_slab_Å": 1.58}}, "least_energy_of_a_particle_that_could_give_the_kick": {"about": "By the kinematics of one elastic head-on collision, from the r²SCAN threshold. They hold only for one direct hit from behind the atom, as by an electron that has crossed a thin foil, and aren't thresholds for a plasma's ions.", "an_ion_eV": {"He": 177.0, "Ne": 41.5, "Ar": 25.4, "Kr": 17.4, "Xe": 15.5}, "an_electron_keV": 723.0}, "tests_of_the_method": {"The frozen removal energy in r²SCAN on a shifted 2×2 mesh": {"eV": 24.22, "difference_eV": 0.0, "difference_%": 0.0}}, "structure": {"about": "In Å, with atoms counted from 0.", "cell": [[11.045, 0.0, 0.0], [-0.301, 10.819, 0.0], [0.0, 0.0, 27.3]], "symbols": ["O", "O", "O", "Hf", "Hf", "O", "O", "O", "Hf", "O", "Hf", "Hf", "O", "O", "O", "O", "O", "Hf", "O", "Hf", "Hf", "O", "O", "O", "O", "O", "O", "Hf", "O", "O", "Hf", "O", "Hf", "Hf", "O", "Hf", "O", "O", "O", "Hf", "O", "H", "H", "O", "H", "H", "O", "H", "H", "O", "Hf", "O", "O", "O", "O", "O", "Hf", "Hf", "O", "O", "Hf", "O", "O", "Hf", "O", "O", "O", "O", "Hf", "O", "Hf", "O", "Hf", "O", "O", "O", "O", "Hf", "Hf", "Hf", "Hf", "O", "O", "O", "Hf", "O", "O", "Hf", "O", "Cl", "O", "O", "O", "O", "H", "H", "H", "Cl", "Cl", "Cl", "H"], "positions": [[4.261, 1.958, 4.916], [9.528, 8.735, 4.066], [10.165, 4.413, 4.75], [1.026, 4.792, 4.981], [-0.088, 9.996, 4.558], [4.146, 7.474, 2.655], [6.901, 8.256, 4.61], [1.971, 3.436, 3.627], [3.057, 7.979, 4.209], [5.046, 4.194, 6.951], [2.333, 1.742, 4.914], [5.618, 2.347, 6.356], [9.872, 0.572, 5.287], [7.57, 2.533, 5.751], [1.544, 9.102, 3.87], [0.983, 5.385, 6.872], [2.018, 6.307, 4.3], [8.725, 8.243, 5.782], [9.403, 6.454, 6.39], [8.717, 4.309, 6.109], [5.617, 9.168, 6.042], [10.53, 9.066, 6.431], [4.279, 2.08, 8.061], [5.564, 0.263, 6.567], [1.72, 0.124, 5.932], [3.958, 7.954, 6.117], [6.887, 7.56, 6.973], [8.797, 1.012, 6.78], [7.66, 9.826, 6.836], [9.74, 2.813, 7.216], [-0.152, 6.857, 7.828], [7.726, 4.499, 7.956], [0.732, 10.249, 7.7], [0.517, 3.438, 7.92], [1.548, 3.061, 6.13], [6.206, 5.764, 7.69], [1.466, 8.172, 7.661], [6.846, 1.814, 8.203], [5.192, 9.052, 8.168], [3.387, 7.977, 8.179], [6.962, 5.309, 5.578], [6.879, 6.044, 4.958], [6.892, 8.544, 3.691], [1.034, 0.885, 3.479], [0.503, 1.544, 3.021], [2.618, 3.776, 3.006], [4.565, 9.685, 4.312], [4.377, 10.627, 4.22], [3.936, 6.808, 2.0], [4.172, 6.153, 8.348], [4.034, 3.969, 8.833], [9.362, 8.091, 8.776], [9.952, 0.177, 8.269], [10.297, 5.084, 8.631], [5.813, 4.35, 9.604], [2.808, 10.218, 8.564], [5.185, 0.342, 8.65], [7.336, 8.7, 8.736], [0.968, 1.467, 8.311], [3.819, 2.811, 10.613], [7.43, 3.176, 9.574], [-0.044, 3.142, 10.086], [0.394, 6.922, 9.957], [4.455, 5.165, 12.935], [6.747, 6.86, 9.403], [0.444, 9.84, 9.721], [4.463, 0.206, 10.588], [6.687, 10.446, 9.527], [10.771, 1.057, 9.986], [8.314, 4.69, 10.805], [10.318, 5.118, 10.609], [8.84, 1.753, 10.267], [2.312, 10.163, 10.622], [2.059, 4.051, 9.188], [6.495, 1.883, 10.99], [7.872, 8.637, 10.866], [2.975, 8.157, 10.222], [10.046, 8.551, 10.673], [7.468, 6.538, 11.214], [7.893, 0.224, 11.147], [4.751, 1.755, 11.945], [1.667, 1.153, 10.882], [9.559, 10.466, 11.288], [0.942, 5.058, 11.71], [1.847, 3.221, 11.163], [9.479, 6.797, 11.614], [3.479, 5.354, 11.191], [2.06, 6.739, 11.339], [6.081, 6.161, 12.511], [11.137, 2.515, 12.964], [5.632, 3.416, 12.956], [11.985, 8.613, 11.957], [3.021, 6.831, 13.154], [3.145, 3.189, 12.934], [2.691, 2.975, 13.765], [6.591, 3.505, 12.884], [11.95, 8.921, 12.874], [6.724, 0.078, 13.302], [3.297, -0.076, 13.173], [4.214, 5.187, 15.331], [2.912, 7.225, 14.026]], "held_atoms": [0, 1, 2, 3, 4, 5, 6, 7, 8, 9, 10, 11, 12, 13, 14, 15, 16, 17, 18, 19, 20, 21, 22, 23, 24, 25, 26, 27, 28, 29, 30, 31, 32, 33, 34, 35, 36, 37, 38, 39, 40, 41, 42, 43, 44, 45, 46, 47, 48], "kicked_atoms": [80], "direction_of_the_kick": [0, 0, 1], "moves_of_over_0.2_Å_by_the_end_of_the_trial_at_15.57_eV": {"Hf 50": [-0.09, 0.04, -0.18], "O 54": [-0.27, -0.06, 0.19], "O 59": [-0.15, 0.62, 1.19], "Hf 60": [-0.15, 0.06, 0.18], "Hf 63": [-0.09, -0.09, -0.37], "O 66": [0.01, -0.17, -0.13], "O 67": [0.11, 0.06, -0.17], "O 71": [-0.08, 0.09, -0.3], "Hf 72": [0.01, 0.2, -0.15], "O 73": [0.06, -0.21, 0.15], "O 74": [0.17, 0.14, 0.28], "O 75": [-0.21, -0.08, 0.1], "Hf 79": [-0.16, 0.28, -0.13], "Hf 80": [0.49, 0.17, 7.38], "O 82": [-0.24, 0.03, 0.01], "Hf 84": [-0.07, -0.07, 0.32], "O 86": [0.19, 0.55, -0.24], "Hf 87": [-0.02, 0.2, 0.08], "O 88": [0.18, -0.55, 0.08], "Cl 89": [1.36, 0.0, 0.81], "O 90": [1.19, -2.54, 5.81], "O 92": [0.16, -0.17, 0.14], "O 93": [2.16, 0.35, 5.31], "H 94": [1.72, 0.96, 4.42], "H 95": [-0.01, -3.43, 5.25], "H 96": [-0.2, 0.08, 0.1], "Cl 97": [-0.25, 2.12, 7.78], "Cl 98": [-0.38, 1.38, 6.55], "Cl 99": [-0.11, -0.69, -0.3], "H 100": [0.1, -0.55, 0.23]}}, "run_times": ["r²SCAN relaxation in VASP (101 atoms): 670 s on 32 vCPUs (AMD EPYC).", "single point in VASP (r²SCAN), 8 runs (94 to 101 atoms): 161 to 1,243 s each on 32 vCPUs (AMD EPYC, Intel Xeon).", "single points of a free atom or molecule in VASP, in several spin states (r²SCAN), 5 runs (1 to 7 atoms): 98 to 712 s each on 16 vCPUs (AMD EPYC, Intel Xeon).", "a leg of a r²SCAN trajectory in VASP, 23 runs (101 atoms): 1,193 to 5,250 s each on 32 vCPUs (AMD EPYC, Intel Xeon).", "single points in VASP (r²SCAN, r²SCAN+rVV10, PBEsol, RPBE), 2 runs (100 to 101 atoms): 111 to 421 s each on 32 vCPUs (AMD EPYC).", "single points of a free atom or molecule in VASP, in several spin states (r²SCAN, r²SCAN+rVV10, PBEsol, RPBE) (1 atoms): 642 s on 16 vCPUs (AMD EPYC).", "r²SCAN single point in VASP, with Bader's charges by critic2 (101 atoms): 164 s on 32 vCPUs (Intel Xeon).", "single points in VASP (r²SCAN, HSE06), 2 runs (100 to 101 atoms): 708 to 4,591 s each on 32 vCPUs (AMD EPYC).", "single points of a free atom or molecule in VASP, in several spin states (r²SCAN, HSE06) (1 atoms): 798 s on 16 vCPUs (Intel Xeon)."]}